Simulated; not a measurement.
{"formula": "MnNi4Al3", "space_group": "R-3m", "property": "orbital make-up of the electronic states", "method": {"name": "r²SCAN, with Löwdin's projections of the states", "program": "our DFT code", "known_error": "In our tests on 61 crystals, our DFT code and VASP agreed within 0.05 eV on a centre and 1 point on a share nine times in ten, but another choice of orbitals often changes a share by 10 to 60% of itself, and typically moves a centre by 0.1 eV, or by 0.3 for an early metal's d and 0.7 for a metal's p."}, "notes": ["Our DFT code projects the states on free atoms' orbitals, made orthogonal by Löwdin's method, and our own script averages over energy, so counts and shares are approximate.", "A shell's centre is the mean energy of the middle 80% of its filled states, over all its element's atoms, and its marks are the means around their 10% and 90% points. Its count includes its share of the bonds, so a formally empty shell has one too.", "Energies are from the Fermi level, and states are counted down to −12 eV, or −17 for Al 3p. A shell may have gaps between its marks, so its centre is a mean and needn't be a level. Weight in a distant band can pull a mark far out, and the centre too.", "Densities of states are of both spins, and are converged to about 5%, except beside narrow peaks and in dips. Those at the Fermi level are averaged over about 0.1 eV, so beside a steep edge they take in its tail.", "The rest of the states lies in shells that aren't named, such as most elements' outer s, or in no orbital, as between the atoms. Most metals' empty p shells aren't projected on, so their neighbours' counts and shares take in part of that weight.", "The remaining notes are on the crystal's structure and ground state.", "r²SCAN can give a metal moments that are too large, or that the real one lacks, and can choose the wrong order."], "caution": "The crystal's structure or ground state is in some doubt; see the notes after the results.", "structure": {"cell": {"a": 4.056, "c": 19.971}, "sites": [["Mn", "3a", 0, 0, 0], ["Ni", "6c", 0, 0, 0.1266], ["Ni", "6c", 0, 0, 0.3759], ["Al", "3b", 0, 0, 0.5], ["Al", "6c", 0, 0, 0.251]], "relaxed_in": "r²SCAN", "starting_structure": "a calculated one from the Alexandria database"}, "values": {"filled_shells": {"Mn 3d": {"electrons_per_atom": 5.6, "centre_eV": -3.01, "lower_mark_eV": -4.9, "upper_mark_eV": -1.2}, "Ni 3d": {"electrons_per_atom": 8.9, "centre_eV": -2.41, "lower_mark_eV": -4.1, "upper_mark_eV": -1.1}, "Al 3p": {"electrons_per_atom": 2.5, "centre_eV": -4.32, "lower_mark_eV": -8.0, "upper_mark_eV": -1.2}}, "states_at_the_fermi_level_per_eV_per_atom": 0.55, "mean_states_per_eV_per_atom_in_ranges_from_the_fermi_level": {"−1.5 to 0 eV": 0.57, "−0.3 to 0 eV": 0.6, "0 to 0.3 eV": 0.44, "0 to 1.5 eV": 0.37}, "shares_at_the_fermi_level_percent": {"Ni 3d": 59, "Al 3p": 19, "Mn 3d": 9, "the rest": 13}, "states_at_the_fermi_level_per_eV_per_atom_of_its_element": {"Mn 3d": 0.39, "Ni 3d": 0.65, "Al 3p": 0.29}}, "ground_state": {"method": "r²SCAN", "program": "our DFT code", "energy_above_hull_meV_per_atom": 10, "magnetic_order": "antiferromagnetic", "kind_of_order_is_decided_in_this_method": false}, "notes_on_the_results": {"notes": ["Within 1.5 eV of the Fermi level the density of states, per eV and atom and averaged over about 0.1 eV, is highest (1.16) at the lower end of that range. Within 1.5 eV of the Fermi level it is lowest (0.28) at +1.10 eV.", "The remaining notes are on the crystal's structure and ground state.", "The magnetic order is undecided, since the lowest states are too close to rank with confidence."]}, "run_times": {"this_property": ["Our DFT code, r²SCAN single point with density of states (16 atoms, 10×10×10 k-mesh, 19×19×19 k-mesh for the density of states, spin-polarised): 3.7 min on 16 vCPUs (AMD EPYC)."]}}